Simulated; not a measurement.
{"formula": "Ca4Mg3H14", "space_group": "P-62m", "property": "infrared spectrum", "method": {"name": "r²SCAN, from the harmonic vibrations at Γ and the Born charges", "program": "dft", "known_error": "In our tests of r²SCAN on 200 measured infrared and Raman lines of 41 crystals, half of the frequencies were within 1.6% and nine in ten within 7%, soft ones worst, but no intensity was compared with a measurement."}, "notes": ["By symmetry, the optical modes are 6A1′ + 7E″, seen in Raman spectra alone; 7A2″, seen in infrared spectra alone; 13E′, seen in both Raman and infrared spectra; and 3A1″ + 4A2′, seen in neither.", "Only a few kinds of bond are examined in naming a mode's motion, so it may also stretch others.", "The lines are at their harmonic, transverse frequencies. Stability away from Γ wasn't calculated. Intensities are areas, averaged over directions and for a mole of the formula as it's written. A relative one has the largest as 100, and is null where symmetry forbids the line. Brackets give the direction of the field that is absorbed. Only the main shares of the kinetic energy are given.", "The remaining notes are on the crystal's structure and ground state.", "The gap in r²SCAN is typically 20 to 30% too narrow, by our tests."], "structure": {"cell": {"a": 6.208, "c": 6.859}, "sites": [["Ca", "2c", "1/3", "2/3", 0], ["Ca", "2e", 0, 0, 0.2334], ["Mg", "3g", 0.4419, 0, 0.5], ["H", "2d", "1/3", "2/3", 0.5], ["H", "3f", 0.7372, 0, 0], ["H", "3g", 0.7691, 0, 0.5], ["H", "6i", 0.3883, 0, 0.2247]], "relaxed_in": "r²SCAN", "starting_structure": "a calculated one from the Materials Project"}, "values": {"infrared_active_lines": 20, "strongest_line_cm-1": 557, "its_intensity_km_per_mol": 17585, "total_intensity_km_per_mol": 40669, "highest_polar_longitudinal_frequency_cm-1": 1540, "lines": [{"frequency_cm-1": 109, "symmetry": "A1″", "relative_intensity": null, "raman_active": false, "kinetic_energy": "Ca 90%"}, {"frequency_cm-1": 149, "symmetry": "A1′", "relative_intensity": null, "raman_active": true, "kinetic_energy": "Mg 96%"}, {"frequency_cm-1": 153, "symmetry": "E′ (⊥ c)", "relative_intensity": 0, "raman_active": true, "kinetic_energy": "Mg 55%, Ca 43%"}, {"frequency_cm-1": 160, "symmetry": "A2″ (∥ c)", "relative_intensity": 1, "raman_active": false, "kinetic_energy": "Ca 90%"}, {"frequency_cm-1": 167, "symmetry": "E″", "relative_intensity": null, "raman_active": true, "kinetic_energy": "Ca 88%"}, {"frequency_cm-1": 205, "symmetry": "E′ (⊥ c)", "relative_intensity": 0, "raman_active": true, "kinetic_energy": "Ca 74%, Mg 25%"}, {"frequency_cm-1": 218, "symmetry": "E′ (⊥ c)", "relative_intensity": 0, "raman_active": true, "kinetic_energy": "Ca 99%"}, {"frequency_cm-1": 224, "symmetry": "A2″ (∥ c)", "relative_intensity": 0, "raman_active": false, "kinetic_energy": "Mg 52%, Ca 41%"}, {"frequency_cm-1": 235, "symmetry": "E′ (⊥ c)", "relative_intensity": 7, "raman_active": true, "kinetic_energy": "Mg 80%"}, {"frequency_cm-1": 245, "symmetry": "E″", "relative_intensity": null, "raman_active": true, "kinetic_energy": "Mg 87%"}, {"frequency_cm-1": 271, "symmetry": "A1″", "relative_intensity": null, "raman_active": false, "kinetic_energy": "H 90%"}, {"frequency_cm-1": 290, "symmetry": "A1′", "relative_intensity": null, "raman_active": true, "kinetic_energy": "Ca 96%"}, {"frequency_cm-1": 318, "symmetry": "A2′", "relative_intensity": null, "raman_active": false, "kinetic_energy": "Mg 86%"}, {"frequency_cm-1": 523, "symmetry": "A2″ (∥ c)", "relative_intensity": 8, "raman_active": false, "kinetic_energy": "H 91%"}, {"frequency_cm-1": 557, "symmetry": "E′ (⊥ c)", "relative_intensity": 100, "raman_active": true, "kinetic_energy": "H 92%"}, {"frequency_cm-1": 570, "symmetry": "A2′", "relative_intensity": null, "raman_active": false, "kinetic_energy": "H 91%"}, {"frequency_cm-1": 633, "symmetry": "E″", "relative_intensity": null, "raman_active": true, "kinetic_energy": "H 99%"}, {"frequency_cm-1": 730, "symmetry": "E′ (⊥ c)", "relative_intensity": 15, "raman_active": true, "kinetic_energy": "H 99%"}, {"frequency_cm-1": 733, "symmetry": "E″", "relative_intensity": null, "raman_active": true, "kinetic_energy": "H 100%"}, {"frequency_cm-1": 753, "symmetry": "A1′", "relative_intensity": null, "raman_active": true, "kinetic_energy": "H 100%"}, {"frequency_cm-1": 767, "symmetry": "A2″ (∥ c)", "relative_intensity": 25, "raman_active": false, "kinetic_energy": "H 97%"}, {"frequency_cm-1": 784, "symmetry": "E′ (⊥ c)", "relative_intensity": 6, "raman_active": true, "kinetic_energy": "H 98%"}, {"frequency_cm-1": 809, "symmetry": "A2′", "relative_intensity": null, "raman_active": false, "kinetic_energy": "H 95%"}, {"frequency_cm-1": 863, "symmetry": "A1″", "relative_intensity": null, "raman_active": false, "kinetic_energy": "H 100%"}, {"frequency_cm-1": 867, "symmetry": "A2″ (∥ c)", "relative_intensity": 22, "raman_active": false, "kinetic_energy": "H 98%"}, {"frequency_cm-1": 876, "symmetry": "E″", "relative_intensity": null, "raman_active": true, "kinetic_energy": "H 100%"}, {"frequency_cm-1": 910, "symmetry": "E′ (⊥ c)", "relative_intensity": 0, "raman_active": true, "kinetic_energy": "H 100%"}, {"frequency_cm-1": 975, "symmetry": "E′ (⊥ c)", "relative_intensity": 7, "raman_active": true, "kinetic_energy": "H 99%"}, {"frequency_cm-1": 978, "symmetry": "E″", "relative_intensity": null, "raman_active": true, "kinetic_energy": "H 100%"}, {"frequency_cm-1": 984, "symmetry": "A2′", "relative_intensity": null, "raman_active": false, "kinetic_energy": "H 99%"}, {"frequency_cm-1": 1016, "symmetry": "E′ (⊥ c)", "relative_intensity": 15, "raman_active": true, "kinetic_energy": "H 99%", "motion": "stretches Mg–H"}, {"frequency_cm-1": 1034, "symmetry": "A2″ (∥ c)", "relative_intensity": 0, "raman_active": false, "kinetic_energy": "H 98%"}, {"frequency_cm-1": 1078, "symmetry": "A1′", "relative_intensity": null, "raman_active": true, "kinetic_energy": "H 100%"}, {"frequency_cm-1": 1138, "symmetry": "E″", "relative_intensity": null, "raman_active": true, "kinetic_energy": "H 98%", "motion": "stretches Mg–H"}, {"frequency_cm-1": 1162, "symmetry": "E′ (⊥ c)", "relative_intensity": 0, "raman_active": true, "kinetic_energy": "H 100%", "motion": "stretches Mg–H"}, {"frequency_cm-1": 1165, "symmetry": "A2″ (∥ c)", "relative_intensity": 12, "raman_active": false, "kinetic_energy": "H 99%", "motion": "stretches Mg–H"}, {"frequency_cm-1": 1212, "symmetry": "A1′", "relative_intensity": null, "raman_active": true, "kinetic_energy": "H 100%", "motion": "stretches Mg–H"}, {"frequency_cm-1": 1269, "symmetry": "A1′", "relative_intensity": null, "raman_active": true, "kinetic_energy": "H 100%", "motion": "stretches Mg–H"}, {"frequency_cm-1": 1504, "symmetry": "E′ (⊥ c)", "relative_intensity": 10, "raman_active": true, "kinetic_energy": "H 99%", "motion": "stretches Mg–H"}, {"frequency_cm-1": 1527, "symmetry": "E′ (⊥ c)", "relative_intensity": 2, "raman_active": true, "kinetic_energy": "H 99%", "motion": "stretches Mg–H"}]}, "ground_state": {"method": "r²SCAN", "program": "dft", "energy_above_hull_meV_per_atom": 1, "magnetic_order": "none"}, "notes_on_the_results": {"notes": ["The Born charges, as means over directions and each element's atoms, are 1.98 for Ca, 1.87 for Mg and −0.97 for H."]}, "run_times": {"this_property": ["r²SCAN DFPT Γ-point phonons, permittivity and Born charges with their ground state (21 atoms, 4×4×4 k-mesh, further k-points of its own for the field's response): 32 s on 16 vCPUs (AMD EPYC)."]}}